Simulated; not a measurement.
{"formula": "KAgZrSeS2", "space_group": "P2_1/m", "property": "effective masses", "method": {"name": "r²SCAN without spin–orbit coupling or phonons, as the bare bands' conductivity masses, averaged over each edge's carriers at 300 K", "program": "The DFT code and BoltzTraP2 26.3.1"}, "notes": ["A carrier's mass is the harmonic mean over directions.", "The distance to the next band is the least at one k-point, among the states within 0.1 eV of the edge.", "Coordinates of k are in the reciprocal axes of the conventional cell.", "The remaining notes are on the crystal's structure and ground state.", "r²SCAN puts Cu's and Ag's filled d levels too high, so such a compound's gap is typically 0.6 to 1.1 eV too narrow, and can close."], "caution": "Some of these results are doubtful; see the notes after them.", "structure": {"cell": {"a": 8.313, "b": 3.88, "c": 9.579, "beta": 108.85}, "sites": [["K", "2e", 0.2264, 0.25, 0.2522], ["Ag", "2e", 0.0742, 0.25, 0.6056], ["Zr", "2e", 0.6814, 0.25, 0.1544], ["Se", "2e", 0.7272, 0.25, 0.4424], ["S", "2e", 0.1224, 0.25, 0.8756], ["S", "2e", 0.5398, 0.25, 0.8666]], "relaxed_in": "r²SCAN", "starting_structure": "a calculated one from the Open Quantum Materials Database"}, "values": {"electron_mass_mₑ": 0.98, "electron_masses_by_direction_mₑ": {"along b": 0.47, "at 5° from the normal to the bc plane": 1.4, "at 5° from c": 4.5}, "electron_density_of_states_mass_mₑ": 1.3, "effective_density_of_conduction_states_at_300_K_per_cm3": 3.7e+19, "conduction_bottom_at": "zone-boundary point k = (0, 0, 0.5)", "distance_to_the_next_conduction_band_eV": 0.2, "hole_mass_mₑ": 0.8, "hole_masses_by_direction_mₑ": {"along b": 0.35, "at 2° from [101]": 1.2, "at 7° from [10−1]": 13}, "hole_density_of_states_mass_mₑ": 1.4, "effective_density_of_valence_states_at_300_K_per_cm3": 4.3e+19, "valence_top_at": "Γ", "distance_to_the_next_valence_band_eV": 0.62}, "ground_state": {"method": "r²SCAN", "program": "dft", "energy_above_hull_meV_per_atom": 0, "magnetic_order": "none"}, "notes_on_the_results": {"notes": ["The gap of these bands, 0.61 eV, is well under HSE06's with spin–orbit coupling, 1.09, so their edges may be other states than the real ones, or have other shapes."], "on_the_method": {"known_error": "These bands' gap is far from HSE06's, which our tests don't cover, and a light band's mass can then be off by a factor of two or more."}}, "run_times": {"this_property": ["r²SCAN single point with band energies, 6 runs (12 atoms, 80 k-points): from 9 s (bands at 55 k-points) to 21 s (bands at 320 k-points) on 16 vCPUs (AMD EPYC), summing to 90 s.", "BoltzTraP2, band interpolation and Boltzmann transport (12 atoms, 3 bands, 683 irreducible k-points): 28 s on 4 vCPUs (AMD EPYC).", "Together these used 26 vCPU-minutes."]}}